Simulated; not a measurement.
{"formula": "Na2Pd6P", "space_group": "Fm-3m", "property": "relaxed structure and formation energy", "method": {"name": "r²SCAN", "program": "dft", "known_error": "On alloys and other crystals with few anions or none in our tests, it missed measured formation enthalpies by 0.05 eV per atom and volumes by 1.5% on average. Its competing phases and elements may have used any of our builds. Put on one zero, their energies agreed within 0.13 meV per atom in nine of ten, but about one magnetic run in fifty ended in another state."}, "notes": ["A learned potential took the relaxation's first steps, and DFT finished it. No distortion of lower symmetry was looked for, except any that an order of spins or orbitals brings, so the crystal may be unstable against one.", "The hull is built from a list of measured and predicted phases of these elements, in the same method. Most of those were relaxed by a learned potential and then loosely by DFT, which in a few left the potential's cell as it was.", "In our tests the cohesive energies of 22 transition metals missed by 0.4 eV per atom on average, and a compound carries its elements' errors in proportion.", "The states at the Fermi level are averaged over about 0.1 eV.", "The formation energy is relative to bcc Na, fcc Pd (ferromagnetic in r²SCAN, unlike the real metal; the moments lower that metal by about 10 meV per Pd atom) and black P (measured enthalpies usually start from red P or else from white P, which lies higher).", "Our list of phases has no other structure of this formula, so none was compared."], "structure": {"cell": {"a": 8.387}, "sites": [["Na", "8c", 0.25, 0.25, 0.25], ["Pd", "24e", 0.2664, 0, 0], ["P", "4a", 0, 0, 0]], "relaxed_in": "r²SCAN", "before_relaxation": {"source": "a calculated one from the Alexandria database", "space_group": "Fm-3m", "cell": {"a": 8.472}, "sites": [["Na", "8c", 0.25, 0.25, 0.25], ["Pd", "24e", 0.266, 0, 0], ["P", "4a", 0, 0, 0]]}}, "values": {"formation_energy_eV_per_atom": -0.401, "energy_above_hull_meV_per_atom": 0, "cohesive_energy_eV_per_atom": 3.75, "band_gap_eV": 0.0, "states_at_fermi_level_per_eV_per_atom": 0.25, "unenhanced_sommerfeld_coefficient_mJ_per_K2_per_mol_of_atoms": 0.6, "density_g_per_cm3": 8.06, "volume_Å3_per_atom": 16.38, "magnetic_order": "none", "dimensions_of_bonding": 3, "is_polar": false, "nearest_neighbours_Å": {"Pd–P": 2.23, "Na–Pd": 2.97}, "neighbours": {"Na": "12 Pd at 2.97 Å [cuboctahedron]", "Pd": "1 P at 2.23 Å, 4 Pd at 2.77 Å and 4 Na at 2.97 Å", "P": "6 Pd at 2.23 Å [PPd₆ octahedron]"}, "lowest_mixture_of_other_formulas": [{"formula": "Na2Pd3P", "space_group": "P4_332", "share_of_atoms": 0.381, "formation_energy_eV_per_atom": -0.545, "structure_is_from": "our own calculations"}, {"formula": "Pd6P", "space_group": "P2_1/c", "share_of_atoms": 0.333, "formation_energy_eV_per_atom": -0.331, "structure_is_from": "the Materials Project"}, {"formula": "NaPd2", "space_group": "Fd-3m", "share_of_atoms": 0.286, "formation_energy_eV_per_atom": -0.176, "structure_is_by_analogy": true}], "energy_above_that_mixture_meV_per_atom": -33}, "notes_on_the_results": {"notes": ["The relaxed crystal is itself among the listed phases, one from Alexandria.", "No lower state came from starting with parallel spins."]}, "run_times": {"relaxation_and_ground_state": ["The learned potential PET-MAD, first guess at the structure, which DFT may not use (9 atoms): 16 s on 4 vCPUs (AMD EPYC).", "r²SCAN single point, 5 runs (9 atoms): from 3 s (6×6×6 k-mesh, light settings) to 14 s (6×6×6 k-mesh, spin-polarised, light settings) on 4 vCPUs, summing to 34 s.", "r²SCAN relaxation (9 atoms, 7×7×7 k-mesh, 4 steps): 11 s on 4 vCPUs (Intel Xeon 6975P-C).", "r²SCAN single point with band energies (9 atoms, 7×7×7 k-mesh, bands at 68 k-points): 8 s on 4 vCPUs (AMD EPYC).", "Together these used 4.6 vCPU-minutes."]}}